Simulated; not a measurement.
{"formula": "Sr2Ca6IrAg", "space_group": "Fm-3m", "property": "Mössbauer parameters", "of": {"nucleus": "193Ir"}, "method": {"name": "r²SCAN", "program": "dft", "known_error": "In our tests its isomer shifts missed 7 measured ones by 0.12 mm/s on average, of a range of 2.5, but none was in an alloy."}, "notes": ["The parameters are for atoms at rest. They are calculated with harder PAW data than usual. Velocities are for the γ ray of 73 keV.", "The isomer shift is against Ir metal, from the density at the nucleus by a straight line that is fitted to the measured shifts of 7 sites. So few sites make the known error itself unsure, and five of them are complex ions, which we calculated in salts of our own choice.", "The values leave out spin–orbit coupling."], "values": {"sites": {"Ir": {"isomer_shift_mm_per_s": 2.8, "quadrupole_splitting_mm_per_s": 0}}}, "structure": {"cell": {"a": 11.596}, "sites": [["Sr", "8c", 0.25, 0.25, 0.25], ["Ca", "24e", 0.239, 0, 0], ["Ir", "4a", 0, 0, 0], ["Ag", "4b", 0.5, 0.5, 0.5]], "relaxed_in": "r²SCAN", "starting_structure": "a calculated one from the Alexandria database"}, "ground_state": {"method": "r²SCAN", "program": "dft", "energy_above_hull_meV_per_atom": 39, "magnetic_order": "none"}, "notes_on_the_results": {"notes": ["By Löwdin's projections, Ir's d orbitals hold 8.40 electrons. These counts move charge from anions to cations, so they compare only between sites with like neighbours, and to about 0.03 electron."]}, "run_times": {"this_property": ["r²SCAN single point with electric field gradients (10 atoms, 1,024 k-points, 800 eV cutoff): 23 s on 16 vCPUs (AMD EPYC).", "r²SCAN single point with electric field gradients (10 atoms, 8×8×8 k-mesh, 800 eV cutoff): 46 s on 4 vCPUs (AMD EPYC).", "r²SCAN single point (10 atoms, 6×6×6 k-mesh): 14 s on 4 vCPUs (AMD EPYC).", "Together these used 10 vCPU-minutes."]}}